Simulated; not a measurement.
{"series": "Crystals of M(CH2SiMe3)3 (CH2SiMe3 is C[Si](C)(C)[CH2-])", "what_changes": "the metal M, or the crystal's form", "about": "These values are gathered from the members' own records, and the series may have further members that aren't given here. A pair of members is compared in the methods that have both. The methods disagree on it if two put it in opposite orders, each by more than any stated margin, and it's otherwise too close to tell if one is within that margin. Signs are counted likewise. A percentage is null where the mean size is within the margin. Agreement between methods doesn't show that they're right.", "quantities": [{"quantity": "the static energy of sublimation, in kJ/mol", "methods_and_checks": ["Plane-wave PAW DFT in VASP 6.6.1, at 520 eV, without spin–orbit coupling. rev-vdW-DF2 relaxed the crystal, with its cell and in its starting symmetry unless a mode at Γ proved clearly unstable, and the free molecule. r²SCAN-D4, r²SCAN+rVV10 and, in all but the dearest crystals, PBE0-D4 are single points on those structures. The compound is taken to stay this crystal and to evaporate whole: melting, other crystal forms, the loss of a ligand and decomposition weren't calculated, so a value doesn't show that it can be sublimed. In a check against measurements, rev-vdW-DF2 met our marks for enthalpies and temperatures, but missed our mark for changes between like compounds. They're mostly halides, carbonyls, cyclopentadienyls and β-diketonates, with no amide or alkoxide. Some vibrations, single points and gases' shapes were redone after its first scores. On 69 measured crystals the enthalpy's mean error was 13% in rev-vdW-DF2, 13% in r²SCAN-D4, 19% in r²SCAN+rVV10 and 11% in PBE0-D4, with biases of +8%, +3%, +17% and +3%. Part of that is the measurements', as two of one compound differ by 13% on average, in the 39 that have several. In rev-vdW-DF2 the change between 92 like pairs was off by 14 kJ/mol (81% of its mean size), with the right sign in 40 of the 53 changes of 10 kJ/mol or more. On 29, the kelvins at which a measured pressure is reached were off by 8%, 12%, 8% and 12%, in that order of methods, and the pressures by a mean 1.0, 1.6, 1.0 and 1.7 powers of ten. For the 16 metal-organics, hypothetical packings included, log10 of the calculated pressure over the measured one averaged +1.2, +1.9, +0.1 and +2.4, and 9 M(acac)3's entropies of sublimation were 12 to 20% too high, which r²SCAN+rVV10's high enthalpies offset. Hypothetical packings were off by 24% in 25 enthalpies and 15% in 6 temperatures, in rev-vdW-DF2. The worst temperature, ZrBr4's, was off by -44%."], "members": [{"member": "Al(CH2SiMe3)3 in P-1, hypothetical, packed as its analogue in COD 4072063", "rev-vdW-DF2": 127.1, "r²SCAN-D4": 114.8, "r²SCAN+rVV10": 128.3, "PBE0-D4": 114.7}, {"member": "Ga(CH2SiMe3)3 in P-1, hypothetical, packed as its analogue in COD 4072063", "rev-vdW-DF2": 109.2, "r²SCAN-D4": 96.6, "r²SCAN+rVV10": 107.8, "PBE0-D4": 98.4}, {"member": "In(CH2SiMe3)3 in P-1, COD 4072063", "rev-vdW-DF2": 122.7, "r²SCAN-D4": 110.4, "r²SCAN+rVV10": 124.6, "PBE0-D4": 109.4}], "agreement": {"margin": 2.0, "all methods": {"on_each_member's_sign": {"agree": 3, "disagree": 0}, "on_each_pair's_order": {"agree": 3, "disagree": 0}}, "r²SCAN-D4 against rev-vdW-DF2": {"on_each_member's_sign": {"agree": 3, "disagree": 0}, "on_each_pair's_order": {"agree": 3, "disagree": 0}, "mean_difference": -12.4, "mean_absolute_difference_as_percent_of_the_mean_size": 10.4, "mean_absolute_difference_in_changes_between_members_as_percent_of_their_mean_size": 1.7}, "r²SCAN+rVV10 against rev-vdW-DF2": {"on_each_member's_sign": {"agree": 3, "disagree": 0}, "on_each_pair's_order": {"agree": 3, "disagree": 0}, "mean_difference": 0.567, "mean_absolute_difference_as_percent_of_the_mean_size": 1.3, "mean_absolute_difference_in_changes_between_members_as_percent_of_their_mean_size": 18.4}, "PBE0-D4 against rev-vdW-DF2": {"on_each_member's_sign": {"agree": 3, "disagree": 0}, "on_each_pair's_order": {"agree": 3, "disagree": 0}, "mean_difference": -12.2, "mean_absolute_difference_as_percent_of_the_mean_size": 10.2, "mean_absolute_difference_in_changes_between_members_as_percent_of_their_mean_size": 14.0}}}, {"quantity": "the temperature at which the crystal's vapour pressure is 133 Pa, in K", "methods_and_checks": ["Plane-wave PAW DFT in VASP 6.6.1, at 520 eV, without spin–orbit coupling. rev-vdW-DF2 relaxed the crystal, with its cell and in its starting symmetry unless a mode at Γ proved clearly unstable, and the free molecule. r²SCAN-D4, r²SCAN+rVV10 and, in all but the dearest crystals, PBE0-D4 are single points on those structures. The compound is taken to stay this crystal and to evaporate whole: melting, other crystal forms, the loss of a ligand and decomposition weren't calculated, so a value doesn't show that it can be sublimed. Every method shares rev-vdW-DF2's harmonic vibrations. The crystal has no thermal expansion or disorder, which overstates the entropy of sublimation and the pressure. The gas is ideal, with one conformer and any mirror image. Above its melting point the real pressure is the liquid's, which is lower. In a check against measurements, rev-vdW-DF2 met our marks for enthalpies and temperatures, but missed our mark for changes between like compounds. They're mostly halides, carbonyls, cyclopentadienyls and β-diketonates, with no amide or alkoxide. Some vibrations, single points and gases' shapes were redone after its first scores. On 69 measured crystals the enthalpy's mean error was 13% in rev-vdW-DF2, 13% in r²SCAN-D4, 19% in r²SCAN+rVV10 and 11% in PBE0-D4, with biases of +8%, +3%, +17% and +3%. Part of that is the measurements', as two of one compound differ by 13% on average, in the 39 that have several. In rev-vdW-DF2 the change between 92 like pairs was off by 14 kJ/mol (81% of its mean size), with the right sign in 40 of the 53 changes of 10 kJ/mol or more. On 29, the kelvins at which a measured pressure is reached were off by 8%, 12%, 8% and 12%, in that order of methods, and the pressures by a mean 1.0, 1.6, 1.0 and 1.7 powers of ten. For the 16 metal-organics, hypothetical packings included, log10 of the calculated pressure over the measured one averaged +1.2, +1.9, +0.1 and +2.4, and 9 M(acac)3's entropies of sublimation were 12 to 20% too high, which r²SCAN+rVV10's high enthalpies offset. Hypothetical packings were off by 24% in 25 enthalpies and 15% in 6 temperatures, in rev-vdW-DF2. The worst temperature, ZrBr4's, was off by -44%."], "members": [{"member": "Ga(CH2SiMe3)3 in P-1, hypothetical, packed as its analogue in COD 4072063", "rev-vdW-DF2": 313.0, "r²SCAN-D4": 275.0, "r²SCAN+rVV10": 308.0, "PBE0-D4": 280.0}, {"member": "In(CH2SiMe3)3 in P-1, COD 4072063", "rev-vdW-DF2": 374.0, "r²SCAN-D4": 334.0, "r²SCAN+rVV10": 380.0, "PBE0-D4": 331.0}], "agreement": {"margin": 5.0, "all methods": {"on_each_member's_sign": {"agree": 2, "disagree": 0}, "on_each_pair's_order": {"agree": 1, "disagree": 0}}, "r²SCAN-D4 against rev-vdW-DF2": {"on_each_member's_sign": {"agree": 2, "disagree": 0}, "on_each_pair's_order": {"agree": 1, "disagree": 0}, "mean_difference": -39.0, "mean_absolute_difference_as_percent_of_the_mean_size": 11.4, "mean_absolute_difference_in_changes_between_members_as_percent_of_their_mean_size": 3.3}, "r²SCAN+rVV10 against rev-vdW-DF2": {"on_each_member's_sign": {"agree": 2, "disagree": 0}, "on_each_pair's_order": {"agree": 1, "disagree": 0}, "mean_difference": 0.5, "mean_absolute_difference_as_percent_of_the_mean_size": 1.6, "mean_absolute_difference_in_changes_between_members_as_percent_of_their_mean_size": 18.0}, "PBE0-D4 against rev-vdW-DF2": {"on_each_member's_sign": {"agree": 2, "disagree": 0}, "on_each_pair's_order": {"agree": 1, "disagree": 0}, "mean_difference": -38.0, "mean_absolute_difference_as_percent_of_the_mean_size": 11.1, "mean_absolute_difference_in_changes_between_members_as_percent_of_their_mean_size": 16.4}}}]}